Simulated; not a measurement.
{"formula": "LiFeO2", "space_group": "Pna2_1", "property": "phonon spectrum", "method": {"name": "harmonic phonons by finite displacements in r²SCAN+U", "program": "The DFT code for the forces and phonopy 4.13 for the interpolation, with our own scripts for the force constants and sums", "known_error": "In our tests of r²SCAN on magnetic insulators, mostly with a U, the highest optical frequency at Γ, without any longitudinal shift, was typically 1% from the measured one and at worst 35% (17 crystals), and the entropy, which lacks the spins' part, up to 22% too low (4)."}, "notes": ["The force constants are from frozen waves at 8 distinct wavevectors, on a superlattice that is at least 10 Å across.", "The LO–TO splitting is from Born charges and ε∞ found by perturbation theory with PBEsol+U, on the crystal as relaxed in PBEsol+U, with a U of 3.5 eV on Fe, so the longitudinal modes and the highest frequency are less sure than the rest.", "The optical frequencies at Γ are without the shift of the longitudinal modes.", "The sums over the modes are given whether or not the crystal survives to each temperature, and leave out anharmonicity, thermal expansion and the spins' part.", "An instability between the calculated wavevectors could be missed, as could a weak one to a uniform strain.", "The Debye temperature is that of a Debye spectrum with the same mean frequency, and can lie far from the usual one, which rests on the sound waves.", "The dispersion's lines are in the reciprocal axes of the conventional cell, and run from Γ up to the wave that doubles the primitive cell. A point with * is interpolated, which is least sure for the lowest branches, and can make a real mode imaginary. At ζ = 0 the longitudinal modes have their shift for that direction.", "Wavevectors q are in the reciprocal axes of the conventional cell.", "The remaining notes are on the crystal's structure and ground state.", "In our tests on oxides, the gap in r²SCAN with a U missed measured ones by 0.5 eV on average, and was about as often too wide as too narrow.", "r²SCAN+U can choose the wrong magnetic order, or give one to a crystal that really has none."], "caution": "The crystal's structure or ground state is in some doubt; see the notes after the results.", "structure": {"cell": {"a": 5.484, "b": 6.37, "c": 5.055}, "sites": [["Li", "4a", 0.0821, 0.1245, 0], ["Fe", "4a", 0.0854, 0.6262, 0.004], ["O", "4a", 0.0735, 0.6146, 0.3754], ["O", "4a", 0.0892, 0.1354, 0.3936]], "relaxed_in": "r²SCAN+U (U = 2.5 eV on Fe)", "starting_structure": "a calculated one from the Materials Cloud three-dimensional crystals database, as copied in the data set Massive Atomic Diversity"}, "values": {"has_imaginary_modes": false, "highest_frequency_cm-1": 729, "optical_frequencies_at_gamma_cm-1": [131, 132, 138, 152, 189, 192, 205, 227, 242, 243, 278, 293, 301, 305, 309, 310, 344, 390, 393, 405, 406, 411, 429, 435, 437, 440, 440, 446, 450, 470, 487, 489, 499, 503, 517, 543, 551, 594, 594, 598, 600, 605, 676, 683, 687], "highest_longitudinal_frequency_at_gamma_cm-1": 728, "frequencies_at_zone_boundary_cm-1": {"q = (0, 1/2, 0)": [87, 87, 90, 90, 133, 133, 201, 201, 207, 207, 214, 214, 257, 257, 300, 300, 305, 305, 335, 335, 390, 390, 408, 408, 420, 420, 430, 430, 438, 438, 441, 441, 487, 487, 497, 497, 514, 514, 561, 561, 594, 594, 602, 602, 680, 680, 708, 708], "q = (1/2, 0, 0)": [93, 93, 99, 99, 127, 127, 184, 184, 191, 191, 201, 201, 255, 255, 292, 292, 312, 312, 317, 317, 391, 391, 415, 415, 419, 419, 436, 436, 446, 446, 452, 452, 474, 474, 502, 502, 521, 521, 544, 544, 594, 594, 598, 598, 675, 675, 725, 725], "q = (0, 0, 1/2)": [97, 97, 99, 99, 140, 140, 152, 152, 182, 182, 184, 184, 254, 254, 257, 257, 278, 278, 353, 353, 408, 408, 412, 412, 433, 433, 440, 440, 445, 445, 450, 450, 483, 483, 502, 502, 536, 536, 556, 556, 593, 593, 602, 602, 687, 687, 702, 702], "q = (1/2, 1/2, 0)": [111, 111, 111, 111, 152, 152, 175, 175, 194, 194, 209, 209, 276, 276, 278, 278, 314, 314, 314, 314, 393, 393, 409, 409, 422, 422, 425, 425, 436, 436, 442, 442, 483, 483, 500, 500, 512, 512, 561, 561, 594, 594, 598, 598, 690, 690, 713, 713], "q = (0, 1/2, 1/2)": [115, 115, 122, 122, 139, 139, 162, 162, 183, 183, 194, 194, 230, 230, 266, 266, 305, 305, 335, 335, 405, 405, 416, 416, 422, 422, 434, 434, 444, 444, 448, 448, 484, 484, 505, 505, 524, 524, 571, 571, 594, 594, 602, 602, 689, 689, 705, 705], "q = (1/2, 0, 1/2)": [128, 128, 128, 128, 152, 152, 152, 152, 180, 180, 180, 180, 229, 229, 229, 229, 307, 307, 307, 307, 411, 411, 411, 411, 434, 434, 434, 434, 457, 457, 457, 457, 496, 496, 496, 496, 545, 545, 545, 545, 594, 594, 594, 594, 701, 701, 701, 701], "q = (1/2, 1/2, 1/2)": [132, 132, 138, 138, 147, 147, 159, 159, 187, 187, 196, 196, 228, 228, 254, 254, 295, 295, 308, 308, 411, 411, 412, 412, 428, 428, 434, 434, 445, 445, 447, 447, 484, 484, 489, 489, 556, 556, 560, 560, 595, 595, 597, 597, 700, 700, 704, 704]}, "dispersion_cm-1": {"(ζ, 0, 0)": {"ζ = 0": [0, 0, 0, 131, 132, 138, 152, 189, 192, 205, 227, 242, 243, 278, 294, 301, 305, 310, 311, 344, 390, 393, 405, 411, 420, 429, 435, 440, 440, 444, 446, 459, 470, 487, 499, 499, 503, 517, 543, 551, 594, 595, 598, 600, 670, 683, 687, 728], "ζ = 1/4*": [50, 50, 97, 121, 132, 142, 144, 182, 192, 200, 212, 232, 245, 270, 275, 306, 310, 314, 315, 334, 391, 393, 406, 414, 422, 425, 438, 440, 442, 445, 446, 453, 471, 481, 498, 505, 513, 517, 538, 554, 594, 594, 598, 600, 671, 677, 706, 729], "ζ = 1/2": [93, 93, 99, 99, 127, 127, 184, 184, 191, 191, 201, 201, 255, 255, 292, 292, 312, 312, 317, 317, 391, 391, 415, 415, 419, 419, 436, 436, 446, 446, 452, 452, 474, 474, 502, 502, 521, 521, 544, 544, 594, 594, 598, 598, 675, 675, 725, 725]}, "(0, ζ, 0)": {"ζ = 0": [0, 0, 0, 131, 132, 138, 152, 189, 192, 205, 227, 243, 243, 278, 293, 301, 305, 309, 311, 345, 390, 393, 406, 406, 411, 429, 437, 440, 440, 441, 450, 453, 470, 487, 489, 499, 517, 543, 544, 551, 594, 595, 600, 605, 676, 682, 687, 707], "ζ = 1/4*": [44, 45, 78, 123, 127, 140, 170, 187, 197, 212, 229, 233, 252, 256, 297, 297, 306, 312, 325, 340, 390, 391, 407, 409, 412, 427, 428, 434, 441, 444, 445, 446, 477, 489, 492, 500, 515, 525, 550, 562, 594, 594, 600, 604, 677, 682, 697, 709], "ζ = 1/2": [87, 87, 90, 90, 133, 133, 201, 201, 207, 207, 214, 214, 257, 257, 300, 300, 305, 305, 335, 335, 390, 390, 408, 408, 420, 420, 430, 430, 438, 438, 441, 441, 487, 487, 497, 497, 514, 514, 561, 561, 594, 594, 602, 602, 680, 680, 708, 708]}, "(0, 0, ζ)": {"ζ = 0": [0, 0, 0, 131, 132, 138, 152, 189, 192, 205, 227, 242, 243, 278, 293, 305, 307, 309, 311, 344, 393, 405, 406, 409, 420, 429, 435, 437, 440, 440, 446, 450, 470, 489, 496, 503, 517, 519, 543, 551, 595, 598, 599, 605, 676, 683, 687, 706], "ζ = 1/4*": [53, 54, 100, 125, 125, 137, 140, 174, 193, 196, 198, 213, 249, 266, 270, 275, 287, 305, 332, 359, 400, 407, 409, 414, 429, 433, 434, 438, 443, 447, 448, 448, 480, 482, 488, 506, 523, 535, 547, 557, 594, 595, 600, 605, 684, 686, 687, 707], "ζ = 1/2": [97, 97, 99, 99, 140, 140, 152, 152, 182, 182, 184, 184, 254, 254, 257, 257, 278, 278, 353, 353, 408, 408, 412, 412, 433, 433, 440, 440, 445, 445, 450, 450, 483, 483, 502, 502, 536, 536, 556, 556, 593, 593, 602, 602, 687, 687, 702, 702]}}, "density_of_states": {"bin_width_cm-1": 40, "percent_of_modes": [0, 1, 5, 8, 7, 5, 5, 7, 3, 2, 16, 8, 9, 5, 8, 2, 1, 7, 0]}, "mean_frequency_cm-1": 386, "mean_frequency_by_element_cm-1": {"Li": 406, "Fe": 269, "O": 435}, "debye_temperature_of_the_mean_frequency_K": 741, "widest_gap_cm-1": 65, "branch_groups": [{"branches": 20, "range_cm-1": [0, 359], "kinetic_energy_percent": {"O": 46, "Fe": 44}}, {"branches": 12, "range_cm-1": [390, 459], "kinetic_energy_percent": {"Li": 77, "O": 20}}, {"branches": 8, "range_cm-1": [470, 572], "kinetic_energy_percent": {"O": 70, "Fe": 23}}, {"branches": 4, "range_cm-1": [592, 605], "kinetic_energy_percent": {"O": 83, "Fe": 16}}, {"branches": 4, "range_cm-1": [670, 729], "kinetic_energy_percent": {"O": 87}}], "zero_point_energy_meV_per_atom": 71.9, "vibrational_free_energy_meV_per_atom": {"50 K": 72, "100 K": 71, "200 K": 64, "298 K": 50, "600 K": -27, "1000 K": -184}, "vibrational_entropy_J_per_K_mol_atoms": {"50 K": 0.7, "100 K": 3.3, "200 K": 10.1, "298 K": 16.6, "600 K": 31.3, "1000 K": 43.4}, "isochoric_heat_capacity_J_per_K_mol_atoms": {"50 K": 1.9, "100 K": 6.1, "200 K": 13.9, "298 K": 18.4, "600 K": 22.9, "1000 K": 24.2}, "isochoric_specific_heat_at_298_K_J_per_g_K": 0.777, "mean_on_site_force_constant_N_per_m": {"Li": 70, "Fe": 346, "O": 210}, "rms_displacement_along_one_axis_at_298_K_Å": {"Li": 0.107, "Fe": 0.078, "O": 0.088}, "rms_displacement_along_one_axis_at_0_K_Å": {"Li": 0.081, "Fe": 0.041, "O": 0.057}, "rms_displacement_by_axis_at_298_K_Å": {"Li": {"a": 0.106, "b": 0.103, "c": 0.111}, "Fe": {"a": 0.075, "b": 0.078, "c": 0.081}, "O": {"a": 0.086, "b": 0.086, "c": 0.09}}}, "measured": ["Measured on LiFeO2 (alloy, Fm-3m): Debye temperature 592 K (calorimetric, T³ term of low-temperature heat capacity).", "Measured on LiFeO2 (phase not stated): heat capacity 82.8 J/(mol K), or 20.7 J/(K·mol of atoms) (298 K).", "Measured on LiFeO2 (phase not stated): heat capacity 82.8 J/(mol K) (298 K).", "Measured on LiFeO2 (phase not stated): heat capacity 82.64 J/(mol K) (296.01 K).", "Measured on LiFeO2 (cubic, Fm-3m): standard entropy 75.3 J/(mol K) (298 K).", "Measured on LiFeO2 (phase not stated): standard entropy 75.3 J/(mol K) (298 K)."], "ground_state": {"method": "r²SCAN+U", "program": "dft", "energy_above_hull_meV_per_atom": 12, "magnetic_order": "antiferromagnetic"}, "notes_on_the_results": {"notes": ["The zone's boundary is listed only where a wave doubles the cell. The softest mode there has 66% of its kinetic energy on Fe and 29% on O.", "The forces are those of its calculated antiferromagnetic order at 0 K.", "The remaining notes are on the crystal's structure and ground state.", "The crystal lies 12 meV per atom above another structure of this formula, one from the Materials Project in space group I4_1/amd."]}, "run_times": {"this_property": ["r²SCAN+U single point (16 atoms, 64 k-points, spin-polarised): 34 s on 4 vCPUs (AMD EPYC).", "r²SCAN+U single point, 108 runs (spin-polarised): from 8 s (16 atoms, 64 k-points) to 36 s (32 atoms, 32 k-points) on 16 vCPUs, summing to 34 min.", "PBEsol+U single point (16 atoms, 54 k-points, spin-polarised): 14 s on 4 vCPUs (AMD EPYC).", "PBEsol+U single point (16 atoms, 240 k-points, spin-polarised): 13 s on 16 vCPUs (AMD EPYC).", "PBEsol+U relaxation (16 atoms, 54 k-points, spin-polarised, 5 steps): 11 s on 16 vCPUs (AMD EPYC).", "PBEsol+U single point with band energies, 3 runs (16 atoms, 240 k-points, spin-polarised): from 14 s (bands at 15 k-points) to 20 s (bands at 36 k-points) on 16 vCPUs (AMD EPYC), summing to 52 s.", "PBEsol+U DFPT permittivity and Born charges with their ground state (16 atoms, 96 k-points, further k-points of its own for the field's response, spin-polarised): 37 s on 16 vCPUs (AMD EPYC).", "phonopy, phonon spectrum and thermal properties from given force constants (16 atoms): 6 s on 4 vCPUs (Intel Xeon).", "phonopy, phonon density of states from given force constants (16 atoms): 2 s on 4 vCPUs (Intel Xeon).", "phonopy, phonon dispersion from given force constants (16 atoms): 1 s on 4 vCPUs (Intel Xeon).", "Together these used 9.5 vCPU-hours."]}}